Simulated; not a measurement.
{"formula": "Ca4Ni3In16", "space_group": "P4/mmm", "property": "relaxed structure and formation energy", "method": {"name": "r²SCAN", "program": "dft", "known_error": "On alloys and other crystals with few anions or none in our tests, it missed measured formation enthalpies by 0.05 eV per atom and volumes by 1.5% on average. Its competing phases and elements may have used any of our builds. Put on one zero, their energies agreed within 0.13 meV per atom in nine of ten, but about one magnetic run in fifty ended in another state."}, "notes": ["A learned potential took the relaxation's first steps, and DFT finished it. No distortion of lower symmetry was looked for, except any that an order of spins or orbitals brings, so the crystal may be unstable against one.", "The hull is built from a list of measured and predicted phases of these elements, in the same method. Most of those were relaxed by a learned potential and then loosely by DFT, which in a few left the potential's cell as it was.", "In our tests the cohesive energies of 22 transition metals missed by 0.4 eV per atom on average, and a compound carries its elements' errors in proportion.", "The states at the Fermi level are averaged over about 0.1 eV.", "A label such as Ni1 counts that element's sites, in the structure's order.", "The formation energy is relative to fcc Ca, ferromagnetic fcc Ni and tetragonal In.", "Our list of phases has no other structure of this formula, so none was compared."], "structure": {"cell": {"a": 6.6, "c": 12.172}, "sites": [["Ca", "4i", 0, 0.5, 0.193], ["Ni", "1a", 0, 0, 0], ["Ni", "2e", 0, 0.5, 0.5], ["In", "2g", 0, 0, 0.212], ["In", "2h", 0.5, 0.5, 0.2003], ["In", "4j", 0.2729, 0.2729, 0], ["In", "8r", 0.2504, 0.2504, 0.3809]], "relaxed_in": "r²SCAN", "before_relaxation": {"source": "a calculated one from the Alexandria database", "space_group": "P4/mmm", "cell": {"a": 6.678, "c": 12.369}, "sites": [["Ca", "4i", 0, 0.5, 0.1937], ["Ni", "1a", 0, 0, 0], ["Ni", "2e", 0, 0.5, 0.5], ["In", "2g", 0, 0, 0.2107], ["In", "2h", 0.5, 0.5, 0.1985], ["In", "4j", 0.2719, 0.2719, 0], ["In", "8r", 0.2505, 0.2505, 0.381]]}}, "values": {"formation_energy_eV_per_atom": -0.355, "energy_above_hull_meV_per_atom": 34, "cohesive_energy_eV_per_atom": 2.99, "band_gap_eV": 0.0, "states_at_fermi_level_per_eV_per_atom": 0.38, "unenhanced_sommerfeld_coefficient_mJ_per_K2_per_mol_of_atoms": 0.9, "density_g_per_cm3": 6.81, "volume_Å3_per_atom": 23.05, "magnetic_order": "none", "dimensions_of_bonding": 3, "is_polar": false, "nearest_neighbours_Å": {"Ni–In": 2.55, "In–In": 2.9, "Ca–In": 3.27}, "neighbours": {"Ca": "12 In at 3.27 to 3.32 Å", "Ni1": "6 In (4 at 2.55 and 2 at 2.58 Å) [octahedron]", "Ni2": "8 In at 2.75 Å [cube]", "In1 and In3": "1 Ni at 2.55 to 2.58 Å, 4 In at 3.00 to 3.23 Å and 4 Ca at 3.31 to 3.32 Å", "In2": "8 In (4 at 3.20 and 4 at 3.23 Å) and 4 Ca at 3.30 Å [cuboctahedron]", "In4": "2 Ni at 2.75 Å, 7 In at 2.90 to 3.30 Å and 2 Ca at 3.27 Å"}, "shortest_distances_of_other_pairs_Å": {"Ca–Ni": 3.74}, "lowest_mixture_of_other_formulas": [{"formula": "CaIn2", "space_group": "P6_3/mmc", "share_of_atoms": 0.522, "formation_energy_eV_per_atom": -0.594, "structure_is_from": "the Materials Project"}, {"formula": "Ni3In7", "space_group": "Im-3m", "share_of_atoms": 0.435, "formation_energy_eV_per_atom": -0.183, "structure_is_from": "the Materials Project"}, {"formula": "In", "share_of_atoms": 0.043}], "energy_above_that_mixture_meV_per_atom": 34}, "notes_on_the_results": {"notes": ["The relaxed crystal is itself among the listed phases, one from Alexandria.", "No lower state came from starting with parallel or opposed spins."]}, "run_times": {"relaxation_and_ground_state": ["The learned potential PET-OMat, first guess at the structure, which DFT may not use (23 atoms): 7 s on 4 vCPUs (Intel Xeon).", "r²SCAN single point, 2 runs (23 atoms): 23 s (16 k-points, spin-polarised) and 45 s (64 k-points, light settings) on 4 vCPUs (Intel Xeon).", "r²SCAN single point, 8 runs: from 19 s (23 atoms, 192 k-points) to 74 s (46 atoms, 32 k-points, spin-polarised, light settings) on 16 vCPUs, summing to 4.3 min.", "r²SCAN relaxation, 2 runs (23 atoms): 25 s (64 k-points, 5 steps) and 40 s (192 k-points, 4 steps) on 16 vCPUs (Intel Xeon).", "r²SCAN single point with band energies (23 atoms, 100 k-points, bands at 63 k-points): 56 s on 16 vCPUs (Intel Xeon).", "Together these used 1.8 vCPU-hours."]}}